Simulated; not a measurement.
{"formula": "LaSc2Pd2", "space_group": "I4/mmm", "property": "plasma frequency and Fermi velocity", "method": {"name": "r²SCAN", "program": "The DFT code and BoltzTraP2 26.3.1", "known_error": "In our tests on 28 metals, its plasma frequencies missed the measured ones by 13% in the median and were mostly too high, most of all in the magnets Fe and FeSn, at 1.7 and 2.6 times the measured."}, "notes": ["BoltzTraP2 interpolated the bands from 180 irreducible k-points. The sums over the Fermi surface are at 300 K, without spin–orbit coupling. The plasma frequency is Drude's, unscreened. All electrons are taken to have one mean free path λ, which isn't calculated. Correlations that make electrons heavier are left out."], "values": {"plasma_frequency_eV": 3.47, "rms_fermi_velocity_1e5_m_per_s": 2.94, "resistivity_times_mean_free_path_1e-16_ohm_m2": 13.2, "lowest_plasma_frequency_eV": 3.23, "highest_plasma_frequency_eV": 3.58, "resistivity_times_mean_free_path_along_best_axis_1e-16_ohm_m2": 12.5, "resistivity_times_mean_free_path_along_worst_axis_1e-16_ohm_m2": 14.8}, "structure": {"cell": {"a": 4.449, "c": 11.722}, "sites": [["La", "2a", 0, 0, 0], ["Sc", "4d", 0, 0.5, 0.25], ["Pd", "4e", 0, 0, 0.3841]], "relaxed_in": "r²SCAN", "starting_structure": "a calculated one from the Alexandria database"}, "ground_state": {"method": "r²SCAN", "program": "dft", "energy_above_hull_meV_per_atom": 82, "magnetic_order": "none"}, "notes_on_the_results": {"notes": ["The plasma frequency is 3.58 eV in the ab plane and 3.23 along c, with a root mean square of 3.47. On their own k-mesh, these sums have 1.23 states per eV and atom at the Fermi level.", "The resistivity times λ is 12.5 × 10⁻¹⁶ Ω m² in the ab plane and 14.8 along c, with a harmonic mean of 13.2."]}, "run_times": {"this_property": ["r²SCAN single point with band energies, 3 runs (5 atoms, 400 k-points): from 12 s (bands at 87 k-points) to 35 s (bands at 320 k-points) on 4 vCPUs (Intel Xeon), summing to 69 s.", "BoltzTraP2, band interpolation and Boltzmann transport, 2 runs (5 atoms, 4 bands): 3 s (87 irreducible k-points) and 3 s (180 irreducible k-points) on 4 vCPUs (Intel Xeon).", "Together these used 5.0 vCPU-minutes."]}}